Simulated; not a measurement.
{"material": "amorphous SiO₂/largely crystalline HfO₂ with an oxide layer of 50% Ge and 50% In", "family": "dipole layers between amorphous silica and largely crystalline hafnia", "design": {"dopant": "In", "codopant": "Ge", "share": 50}, "added_cations_1e14_per_cm2": {"Ge": 3.63, "In": 3.63}, "method": "Learned potentials made this structure. NEP89 quenched the two films, and PET-MAD relaxed them, and then, with every mass set to 25 u, melted the middle of the stack at 5000 K, held it at 3200 K for 4.5 ps, cooled it to 1400 K in 9 ps and then to 100 K, and relaxed it. r²SCAN at 500 eV (PAW, Γ point, dipole correction) then relaxed it for up to 12 steps, towards 0.12 eV/Å. Atoms tagged 0 stayed where the potentials put them, and those tagged 2 moved as one body. The undoped stacks' and crystalline oxides' values were calculated beforehand in the DFT code, with the same PAW files. A threshold shift is the vacuum step of a blank, which is the same stack with a layer of HfO₂, less this stack's.", "check_against_measurements": "This method missed its check: for six elements, differences between mean shifts were 0.32 V off, where 0.25 was allowed and predicting no change gives 0.44. That supports a large change's direction, and not its size. The other quantities are unchecked. No measured shift was compared for Ge. No measured shift was compared for In.", "limits": "There is no silicon channel, gate metal or fixed charge, and the layer was put at the interface by hand. The potentials have no explicit long-range electrostatics. PET-MAD's energies favour large dipoles more than r²SCAN's do, so it probably exaggerates differences between layers. The slab's free faces can set its gap. The melt's height is fixed by an assumed volume for each oxide, which the added thickness mostly repeats.", "note": "This is one small glass. Its step scatters from glass to glass by 0.6 to 1.2 V, depending on the layer, so only the mean of many is a prediction. A state's shares are as the DFT code divides it among the atoms, and another division would give other shares.", "zero_of_the_shifts": "The blank only adds HfO₂ to HfO₂, which should shift nothing, yet its vacuum step lies 0.26 ± 0.05 V from that of the stack with no layer, for an unknown cause. So the zero of these shifts is unsure by about that much, and those from the blank were mostly more negative than the measured ones. This layer's mean shift is negative from the blank and positive from the stack with no layer, so the calculation doesn't show which way it moves a threshold.", "threshold_shift_of_all_cells_V": {"mean": -0.031, "standard_error": 0.067, "cells": 126, "mean_from_the_stack_with_no_layer": 0.234}, "r2SCAN": {"vacuum_step_hafnia_less_silica_eV": -0.935, "slab_gap_eV": 3.096, "highest_filled_state_shares": {"Si": 0.0, "O": 0.95, "Hf": 0.04, "Ge": 0.01, "In": 0.0}, "lowest_empty_state_shares": {"Si": 0.05, "O": 0.55, "Hf": 0.03, "Ge": 0.03, "In": 0.34}, "threshold_shift_V": -0.977, "largest_force_left_eV_per_angstrom": 0.04, "dopants": {"Ge": {"effective_coordination_number": 4.12, "oxygen_bond_angstrom": 1.773, "share_of_its_oxygens_on_Si": 0.27, "share_of_its_oxygens_on_Hf": 0.53}, "In": {"effective_coordination_number": 4.41, "oxygen_bond_angstrom": 2.111, "share_of_its_oxygens_on_Si": 0.53, "share_of_its_oxygens_on_Hf": 0.4}}, "Si_O_Si_bridges": 41, "oxygens_on_one_Si": 14, "O_O_bonds": 0}, "structure_from_the_learned_potentials": {"cell_angstrom": [10.5, 10.5, 29.0], "elements": "Si Si O O O O Si Si O Si Si Si O O Si O O O O O Si Si Si O Si Si O O Si Si O Si O O O O O Si Si O O O O O O O O O O O Si O Si O O O Si O O O Si O O O O O O O O Si Si O O O O O O O O Hf Hf O Hf Hf O O Hf O O Hf Hf O O O Hf O O O O O O O Hf O O Hf Hf Hf Hf O O Hf Hf O O O Hf Hf O O O O O O Hf O O Hf Hf O O O O Hf O O Hf O O O Hf O Hf O Ge O O O O O In Ge O O O O In O In Ge Ge O O O O In", "tags": "0101000101110111110101010110000011101111000110111011010110100001100110101222221122222221122112121212111111122221122122211121221212122111112211111111111111111111111111", "positions_angstrom": [[0.085, 1.847, 6.204], [0.981, 8.057, 9.201], [5.733, 1.923, 8.866], [1.582, 2.262, 10.727], [9.48, 2.924, 5.573], [9.494, 8.159, 6.144], [8.336, 3.964, 6.2], [0.079, 8.916, 11.781], [6.788, 7.422, 5.914], [3.148, 2.408, 11.034], [6.916, 1.853, 9.973], [4.353, 10.482, 12.423], [6.843, 3.628, 5.625], [2.456, 8.117, 14.608], [1.918, 9.598, 14.176], [5.162, 3.574, 14.073], [5.868, 9.452, 15.563], [6.894, 0.471, 10.896], [8.656, 5.58, 6.095], [9.358, 9.849, 11.212], [0.212, 9.227, 6.495], [0.389, 3.218, 11.3], [4.4, 2.756, 8.472], [10.422, 2.517, 12.666], [8.275, 7.118, 6.576], [6.78, 7.32, 9.267], [1.203, 8.85, 10.604], [4.267, 8.167, 5.133], [3.259, 9.254, 5.883], [3.869, 7.798, 8.251], [1.657, 8.867, 5.772], [5.261, 3.991, 5.886], [6.06, 5.579, 12.148], [6.638, 5.745, 9.624], [1.469, 0.189, 15.282], [4.216, 2.88, 5.261], [4.848, 8.986, 12.145], [5.669, 2.052, 14.368], [7.004, 4.938, 11.0], [3.744, 3.29, 9.819], [1.594, 2.156, 5.655], [10.28, 0.24, 6.008], [2.362, 7.375, 8.679], [5.234, 7.936, 9.196], [0.639, 9.519, 13.154], [8.092, 7.309, 8.196], [8.311, 1.586, 9.206], [3.036, 10.42, 13.344], [6.87, 3.29, 10.806], [3.715, 9.208, 7.453], [3.619, 4.04, 13.735], [7.36, 8.262, 10.482], [5.203, 6.975, 5.812], [8.544, 5.333, 11.342], [8.313, 3.641, 7.78], [7.476, 9.156, 12.821], [7.752, 9.637, 11.27], [0.012, 2.103, 7.806], [10.487, 6.786, 9.498], [4.516, 6.73, 7.252], [3.172, 1.799, 5.932], [5.078, 5.465, 5.186], [3.427, 1.845, 7.543], [0.776, 4.813, 11.535], [9.884, 3.403, 10.021], [3.462, 0.288, 5.376], [4.916, 3.97, 7.498], [5.439, 0.916, 13.236], [3.906, 0.976, 11.175], [9.313, 2.744, 8.674], [2.862, 6.594, 15.102], [0.502, 9.185, 8.114], [6.802, 1.483, 17.6], [4.243, 4.329, 22.055], [1.767, 2.574, 23.812], [4.576, 6.079, 23.866], [9.825, 2.572, 23.867], [1.767, 6.076, 23.813], [8.976, 3.902, 17.576], [8.946, 4.315, 19.489], [3.133, 9.576, 22.339], [7.016, 9.578, 23.811], [5.721, 7.825, 23.441], [0.469, 4.321, 23.442], [4.243, 0.827, 22.055], [1.715, 7.827, 21.854], [0.468, 7.823, 23.441], [1.936, 7.803, 18.651], [8.846, 8.603, 15.594], [0.471, 0.822, 23.442], [8.384, 9.575, 22.339], [9.938, 8.561, 18.051], [5.688, 7.216, 19.01], [9.495, 0.824, 22.054], [3.507, 2.975, 16.803], [6.966, 7.822, 21.854], [7.542, 6.81, 17.328], [1.767, 9.574, 23.812], [0.296, 3.046, 19.962], [7.017, 6.078, 23.814], [3.35, 5.639, 13.808], [3.239, 9.536, 20.293], [5.252, 4.15, 19.798], [4.516, 4.135, 17.946], [5.496, 2.217, 20.028], [3.763, 7.841, 19.389], [1.761, 4.358, 19.587], [3.132, 6.078, 22.34], [5.718, 0.825, 23.442], [4.575, 9.575, 23.866], [7.013, 2.574, 23.811], [5.703, 7.654, 16.689], [10.43, 1.05, 19.993], [9.826, 6.073, 23.864], [1.716, 4.326, 21.856], [4.306, 8.831, 17.595], [8.382, 2.572, 22.34], [8.383, 6.073, 22.339], [4.573, 2.579, 23.867], [7.919, 9.567, 20.257], [0.216, 5.335, 18.726], [7.26, 1.887, 14.655], [9.493, 4.321, 22.055], [6.742, 7.003, 14.837], [3.133, 2.578, 22.339], [6.965, 0.825, 21.855], [9.146, 0.655, 18.471], [5.718, 4.327, 23.443], [0.222, 4.742, 16.674], [6.963, 4.327, 21.856], [8.531, 6.22, 20.201], [1.716, 0.828, 21.854], [9.494, 7.824, 22.052], [7.564, 7.774, 19.392], [3.047, 2.797, 20.206], [3.342, 5.831, 20.094], [7.16, 0.873, 19.563], [0.084, 9.573, 20.514], [4.244, 7.827, 22.053], [9.825, 9.573, 23.866], [3.743, 0.924, 19.73], [7.266, 9.322, 17.769], [5.34, 0.145, 17.142], [6.975, 4.444, 19.149], [8.942, 9.735, 17.202], [4.208, 6.616, 16.0], [9.444, 5.718, 15.43], [1.444, 0.324, 18.821], [8.43, 2.381, 20.254], [5.408, 10.39, 19.244], [8.411, 2.34, 16.436], [10.106, 6.03, 11.064], [1.83, 3.612, 17.66], [3.677, 1.251, 17.78], [1.68, 5.861, 15.872], [10.098, 7.406, 12.143], [7.609, 10.156, 14.577], [9.047, 0.441, 15.89], [0.898, 1.941, 14.362], [0.866, 9.088, 19.044], [8.315, 6.929, 15.717], [4.831, 1.64, 15.698], [3.255, 3.345, 12.343], [2.693, 3.267, 14.871], [10.328, 3.028, 15.671], [6.062, 7.476, 12.859]]}, "structure_after_r2SCAN": {"cell_angstrom": [10.5, 10.5, 29.0], "elements": "Si Si O O O O Si Si O Si Si Si O O Si O O O O O Si Si Si O Si Si O O Si Si O Si O O O O O Si Si O O O O O O O O O O O Si O Si O O O Si O O O Si O O O O O O O O Si Si O O O O O O O O Hf Hf O Hf Hf O O Hf O O Hf Hf O O O Hf O O O O O O O Hf O O Hf Hf Hf Hf O O Hf Hf O O O Hf Hf O O O O O O Hf O O Hf Hf O O O O Hf O O Hf O O O Hf O Hf O Ge O O O O O In Ge O O O O In O In Ge Ge O O O O In", "tags": "0101000101110111110101010110000011101111000110111011010110100001100110101222221122222221122112121212111111122221122122211121221212122111112211111111111111111111111111", "positions_angstrom": [[0.085, 1.847, 6.204], [0.988, 8.076, 9.212], [5.733, 1.923, 8.866], [1.488, 2.338, 10.799], [9.48, 2.924, 5.573], [9.494, 8.159, 6.144], [8.336, 3.964, 6.2], [0.035, 9.022, 11.737], [6.788, 7.422, 5.914], [3.054, 2.528, 11.066], [6.9, 1.926, 9.998], [4.234, 10.648, 12.561], [6.843, 3.628, 5.625], [2.106, 8.319, 14.647], [1.694, 9.83, 14.204], [4.866, 3.873, 14.114], [5.548, 9.803, 15.603], [6.85, 0.569, 10.942], [8.656, 5.58, 6.095], [9.304, 9.894, 11.11], [0.212, 9.227, 6.495], [0.282, 3.304, 11.32], [4.4, 2.756, 8.472], [10.207, 2.629, 12.655], [8.275, 7.118, 6.576], [6.781, 7.371, 9.282], [1.197, 8.896, 10.6], [4.267, 8.167, 5.133], [3.259, 9.254, 5.883], [3.869, 7.798, 8.251], [1.657, 8.867, 5.772], [5.261, 3.991, 5.886], [6.065, 5.713, 12.175], [6.62, 5.804, 9.643], [1.142, 0.401, 15.277], [4.216, 2.88, 5.261], [4.784, 9.173, 12.28], [5.389, 2.367, 14.438], [6.982, 5.023, 11.031], [3.694, 3.296, 9.795], [1.594, 2.156, 5.655], [10.28, 0.24, 6.008], [2.362, 7.375, 8.679], [5.232, 7.973, 9.184], [0.54, 9.761, 13.053], [8.092, 7.309, 8.196], [8.305, 1.621, 9.253], [2.954, 10.582, 13.525], [6.833, 3.376, 10.81], [3.715, 9.208, 7.453], [3.322, 4.274, 13.72], [7.297, 8.33, 10.524], [5.203, 6.975, 5.812], [8.526, 5.401, 11.361], [8.313, 3.641, 7.78], [7.442, 9.331, 12.868], [7.706, 9.728, 11.292], [0.012, 2.103, 7.806], [10.481, 6.826, 9.529], [4.516, 6.73, 7.252], [3.172, 1.799, 5.932], [5.078, 5.465, 5.186], [3.427, 1.845, 7.543], [0.71, 4.882, 11.59], [9.869, 3.492, 9.978], [3.462, 0.288, 5.376], [4.916, 3.97, 7.498], [5.307, 1.145, 13.342], [3.795, 1.1, 11.29], [9.313, 2.744, 8.674], [2.586, 6.826, 15.106], [0.502, 9.185, 8.114], [6.372, 1.89, 17.657], [3.756, 4.794, 22.124], [1.28, 3.038, 23.882], [4.089, 6.544, 23.936], [9.338, 3.036, 23.936], [1.28, 6.541, 23.882], [8.615, 4.288, 17.636], [8.539, 4.762, 19.541], [2.646, 10.04, 22.409], [6.529, 10.042, 23.88], [5.234, 8.29, 23.51], [-0.018, 4.786, 23.511], [3.756, 1.292, 22.125], [1.228, 8.291, 21.923], [-0.019, 8.287, 23.51], [1.532, 8.285, 18.718], [8.49, 8.992, 15.704], [-0.016, 1.287, 23.511], [7.897, 10.039, 22.408], [9.484, 8.984, 18.206], [5.313, 7.648, 19.078], [9.008, 1.288, 22.124], [3.126, 3.371, 16.829], [6.479, 8.287, 21.923], [7.208, 7.199, 17.419], [1.28, 10.039, 23.882], [-0.141, 3.5, 20.045], [6.53, 6.542, 23.883], [3.052, 5.873, 13.803], [2.821, 9.979, 20.353], [4.842, 4.601, 19.86], [4.112, 4.517, 18.003], [5.053, 2.662, 20.084], [3.374, 8.3, 19.431], [1.359, 4.778, 19.648], [2.645, 6.543, 22.409], [5.231, 1.29, 23.511], [4.088, 10.04, 23.935], [6.526, 3.039, 23.88], [5.37, 8.014, 16.726], [9.976, 1.509, 20.084], [9.339, 6.537, 23.933], [1.229, 4.79, 21.926], [3.936, 9.186, 17.599], [7.895, 3.037, 22.41], [7.896, 6.538, 22.408], [4.086, 3.043, 23.937], [7.472, 10.035, 20.328], [-0.156, 5.752, 18.75], [6.967, 2.272, 14.753], [9.006, 4.786, 22.125], [6.484, 7.306, 14.91], [2.646, 3.042, 22.408], [6.478, 1.289, 21.924], [8.712, 1.096, 18.526], [5.231, 4.791, 23.512], [-0.1, 5.067, 16.734], [6.476, 4.791, 21.926], [8.118, 6.662, 20.265], [1.229, 1.292, 21.924], [9.007, 8.289, 22.121], [7.188, 8.232, 19.448], [2.608, 3.224, 20.286], [2.927, 6.283, 20.14], [6.698, 1.328, 19.629], [-0.353, 10.036, 20.618], [3.757, 8.292, 22.122], [9.338, 10.037, 23.935], [3.298, 1.366, 19.763], [6.852, 9.735, 17.825], [4.949, 0.514, 17.173], [6.568, 4.863, 19.209], [8.539, 10.149, 17.278], [3.943, 6.924, 15.982], [9.218, 6.169, 15.532], [1.003, 0.778, 18.912], [7.992, 2.827, 20.316], [4.964, 10.815, 19.282], [8.055, 2.689, 16.548], [10.076, 6.121, 11.107], [1.46, 3.94, 17.75], [3.275, 1.656, 17.804], [1.476, 6.033, 15.929], [10.078, 7.516, 12.162], [7.279, 10.49, 14.576], [8.708, 0.816, 15.942], [0.533, 2.181, 14.466], [0.438, 9.537, 19.158], [8.023, 7.31, 15.836], [4.478, 1.978, 15.723], [3.133, 3.571, 12.297], [2.362, 3.503, 14.826], [9.99, 3.364, 15.721], [6.008, 7.621, 12.874]]}, "run_times": ["melt and quench of 2 cells with the learned potential PET-MAD, 64 runs (166 atoms): 2,093 to 8,731 s each on 4 vCPUs (AMD EPYC, Intel Xeon).", "r²SCAN relaxation, 128 runs (166 atoms): 123 to 1,197 s each on 16 vCPUs (AMD EPYC, Intel Xeon).", "HSE06 single point, 4 runs (166 atoms): 577 to 977 s each on 16 vCPUs (AMD EPYC, Intel Xeon)."]}